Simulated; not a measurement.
{"formula": "GdAl", "space_group": "Pbcm", "property": "surface energy and work function", "of": {"face": "(1 1 0)", "termination": "Gd, with Gd at 0.41 Å and Gd at 0.87 Å beneath it as cut"}, "method": {"name": "r²SCAN on a slab", "program": "dft", "known_error": "In our r²SCAN tests on four faces of Fe and Ni, work functions were 0.25 to 1.0 eV too low, and Fe's mean surface energy matched measurement; other magnets' are untested."}, "notes": ["The slab was started in the crystal's magnetic order, and no other was tried at the face.", "The surface stress is rough: in our test on one face of a metal, it went from 0.8 to 1.9 N/m with the mesh and the thickness.", "The moments are sizes, for each element's outermost atoms, however deep those lie. Each is within a sphere whose radius is about 0.4 of its atom's shortest bond, so a change in that bond at the face changes the value by that alone.", "The cut breaks 24.6 Gd–Al (3.10 to 3.35 Å) and 8.2 Gd–Gd (3.40 to 3.58 Å) bonds per nm², for the two new faces together.", "The slab is bare and stoichiometric. A learned potential (PET-OMat, with Tb for Gd) chose its cut and starting positions, from which r²SCAN relaxed it. A reconstruction may have been missed, and no other thickness was tried.", "The remaining notes are on the crystal's structure and ground state.", "r²SCAN can choose the wrong magnetic order in a metal."], "caution": "The crystal's structure or ground state is in some doubt; see the notes after the results.", "values": {"surface_energy_J_per_m2": 1.16, "work_function_eV": 3.15, "tensile_surface_stress_averaged_over_directions_N_per_m": 1.1, "outer_atoms_move_out_from_slab_middle_A": {"Gd": -0.16}, "moment_within_spheres_of_topmost_atoms_μB": {"Gd": 7.44}, "their_moment_within_spheres_in_the_crystal_μB": {"Gd": 7.3}}, "structure": {"cell": {"a": 5.93, "b": 11.573, "c": 5.637}, "sites": [["Gd", "4d", 0.1087, 0.1672, 0.25], ["Gd", "4d", 0.3442, 0.4811, 0.25], ["Al", "4c", 0.5873, 0.25, 0], ["Al", "4d", 0.1557, 0.9002, 0.25]], "relaxed_in": "r²SCAN", "starting_structure": "a calculated one from the Open Quantum Materials Database", "slab": {"atoms": 32, "thickness_A": 10.6, "surface_cell": {"a": 5.64, "b": 13.0, "gamma": 90.0}}}, "ground_state": {"method": "r²SCAN", "program": "dft", "energy_above_hull_meV_per_atom": 26, "magnetic_order": "ferromagnetic", "kind_of_order_is_decided_in_this_method": false}, "notes_on_the_results": {"notes": ["The remaining notes are on the crystal's structure and ground state.", "The magnetic order is undecided, since the lowest states are too close to rank with confidence."]}, "run_times": {"this_property": ["The learned potential PET-OMat, first guess at the structure, which DFT may not use (16 atoms): 9 s on 4 vCPUs (Intel Xeon).", "The learned potential PET-OMat, screening and relaxations of candidate slabs, 3 runs (at most 96 atoms): from 52 s (1 face) to 3.7 min (15 faces) on 16 vCPUs (AMD EPYC), summing to 5.7 min.", "r²SCAN relaxation in a fixed cell, 4 runs (spin-polarised, cell with vacuum): from 41 s (16 atoms, 49 k-points, 5 steps) to 92 s (32 atoms, 21 k-points, 5 steps) on 16 vCPUs (AMD EPYC), summing to 4.9 min.", "r²SCAN single point, 7 runs (spin-polarised): from 47 s (16 atoms, 100 k-points, cell with vacuum) to 1.9 min (16 atoms, 650 k-points) on 16 vCPUs (AMD EPYC), summing to 8.9 min.", "Together these used 5.2 vCPU-hours.", "These runs were for 4 cuts of its faces together."]}}